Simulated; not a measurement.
{"formula": "Tb2Si2O7", "space_group": "P-1", "property": "surface energy and band edges", "of": {"face": "(0 0 1)", "termination": "O, with O at 0.54 Å, O at 0.77 Å and Si at 1.04 Å beneath it as cut"}, "method": {"name": "r²SCAN on a slab, with HSE06 for the band edges that are marked so", "program": "our DFT code", "known_error": "In our tests on ten faces, ionisation energies were on average 0.4 eV off in HSE06 and 0.8 in r²SCAN, and up to 1.1 and 1.7 too low (MgO), and seven faces' affinities 0.3 and 0.4 eV off on average, and up to 0.9 and 1.2; the surface energy is untested."}, "notes": ["The band edges are the crystal's own, and leave out the face's states in the gap.", "The cut breaks 9.1 Tb–O (2.27 to 2.75 Å) and 4.5 Si–O (1.65 Å) bonds per nm², for the two new faces together.", "The band edges leave out the 4f levels of Tb, which may really lie in the gap and set the ionisation energy or the affinity.", "The slab is bare and stoichiometric. A learned potential (PET-OMat) chose its cut and starting positions, from which r²SCAN relaxed it, with its middle held. A reconstruction may have been missed.", "The remaining notes are on the crystal's structure and ground state.", "Tb is calculated as trivalent, with its 4f electrons held in the core, so their moment and levels are left out. Its PAW file is pslibrary's, regenerated with an added f projector that was set by agreement with VASP.", "Tb's filled 4f level can really lie above the anions' bands, and narrow the gap greatly.", "The gap in r²SCAN is usually too narrow, unless a real 4f level lies inside it."], "caution": "Some of these results are doubtful; see the notes after them.", "structure": {"cell": {"a": 6.628, "b": 6.655, "c": 12.049, "alpha": 94.2, "beta": 90.87, "gamma": 91.72}, "sites": [["Tb", "2i", 0.0513, 0.326, 0.1158], ["Tb", "2i", 0.1171, 0.0886, 0.3591], ["Tb", "2i", 0.3268, 0.8264, 0.1085], ["Tb", "2i", 0.369, 0.225, 0.632], ["Si", "2i", 0.1451, 0.6249, 0.3821], ["Si", "2i", 0.1549, 0.1503, 0.8839], ["Si", "2i", 0.3766, 0.7281, 0.5955], ["Si", "2i", 0.4886, 0.6676, 0.8254], ["O", "2i", 0.0009, 0.3347, 0.918], ["O", "2i", 0.0018, 0.9894, 0.8145], ["O", "2i", 0.0358, 0.2301, 0.5733], ["O", "2i", 0.0745, 0.4174, 0.3139], ["O", "2i", 0.2273, 0.9075, 0.6228], ["O", "2i", 0.2308, 0.0856, 0.0035], ["O", "2i", 0.2877, 0.7789, 0.314], ["O", "2i", 0.2885, 0.5747, 0.4909], ["O", "2i", 0.3015, 0.7094, 0.9064], ["O", "2i", 0.3482, 0.2114, 0.8137], ["O", "2i", 0.3565, 0.4879, 0.1261], ["O", "2i", 0.3784, 0.1385, 0.2108], ["O", "2i", 0.4001, 0.5733, 0.696], ["O", "2i", 0.4155, 0.1717, 0.4458]], "relaxed_in": "r²SCAN", "starting_structure": "a measured one from the Crystallography Open Database", "slab": {"atoms": 88, "thickness_A": 24.0, "surface_cell": {"a": 6.63, "b": 6.66, "gamma": 91.7}}}, "values": {"surface_energy_J_per_m2": 1.1, "ionisation_energy_eV": 7.29, "electron_affinity_eV": 1.9, "ionisation_energy_hse06_eV": 8.08, "electron_affinity_hse06_eV": 1.63, "gap_at_face_eV": 4.98, "filled_surface_states_above_valence_top_eV": 0.41, "tensile_surface_stress_averaged_over_directions_N_per_m": -0.1, "outer_atoms_move_out_from_slab_middle_A": {"O": -0.38}}, "ground_state": {"method": "r²SCAN", "program": "our DFT code", "energy_above_hull_meV_per_atom": 0, "magnetic_order_without_4f_moments": "none"}, "notes_on_the_results": {"notes": ["Relaxing forms new Si–O bonds of 1.73 Å in place of severed ones.", "It moves Si atoms by up to 1.0 Å, so the values are of a face that has rearranged, and may no longer end as it was cut.", "The surface stress isn't converged with thickness: a thinner slab gives 0.3 N/m.", "Another cut of this face gives 0.9 J/m², as the mean of its two sides."]}, "run_times": {"this_property": ["The learned potential PET-OMat, first guess at the structure, which DFT may not use (44 atoms): 22 s on 4 vCPUs (AMD EPYC).", "The learned potential PET-OMat, screening and relaxations of candidate slabs, 4 runs: from 4.2 min (at most 128 atoms, 1 face) to 14 min (at most 200 atoms, 6 faces) on 16 vCPUs (AMD EPYC), summing to 34 min.", "Our DFT code, r²SCAN relaxation in a fixed cell, 10 runs (cell with vacuum): from 29 s (44 atoms, 9 k-points, 5 steps) to 2.9 min (132 atoms, 6 k-points, 7 steps) on 16 vCPUs, summing to 14 min.", "Our DFT code, r²SCAN single point, 17 runs: from 15 s (88 atoms, 2 k-points, cell with vacuum) to 2.0 min (132 atoms, 8 k-points, cell with vacuum) on 16 vCPUs, summing to 14 min.", "Our DFT code, r²SCAN single point, 2 runs (44 atoms, 4 k-points, cell with vacuum): 29 to 32 s each on 4 vCPUs (Intel Xeon).", "Our DFT code, r²SCAN single point with band energies, 7 runs: from 10 s (44 atoms, 18 k-points, bands at 1 k-point) to 5.0 min (132 atoms, 8 k-points, bands at 17 k-points, cell with vacuum) on 16 vCPUs, summing to 15 min.", "Our DFT code, HSE06 single point with band energies (44 atoms, 12 k-points, bands at 1 k-point): 7.2 min on 16 vCPUs (Intel Xeon).", "Our DFT code, HSE06 single point, 3 runs (88 atoms, 2 k-points, cell with vacuum): 13 to 19 min each on 32 vCPUs (Intel Xeon), summing to 44 min.", "Our DFT code, HSE06 single point, 2 runs (44 atoms, 4 k-points, cell with vacuum): 5.5 to 14 min each on 16 vCPUs (Intel Xeon).", "Together these used 51 vCPU-hours.", "These runs were for 5 cuts of its faces together."]}}